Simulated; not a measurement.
{"formula": "C9H11Cl2NO2", "space_group": "C2/m", "property": "Bader charges", "method": {"name": "r²SCAN+rVV10, with Bader's analysis of the density", "program": "our DFT code", "known_error": "In our tests on over 100 crystals, our DFT code's and VASP's mean charges of an element differed by 0.01 e in the median, and by about 0.3 e at most, in perchlorates, where our DFT code's match a calculation with all the electrons."}, "notes": ["Sites are numbered by element in the order of the structure's list, and are given only where an element's atoms differ by 0.05 e or more.", "A Bader charge is not an oxidation state: in a salt it's usually smaller, and in an alloy it also counts how the atoms share the space.", "Our own script averages the atoms' charges, and gives any maximum of the density on a bond between two like atoms of a non-metal or metalloid to those atoms.", "The remaining notes are on the crystal's structure and ground state.", "In a crystal of molecules, the gap in r²SCAN+rVV10 was typically 35 to 45% narrower than by G₀W₀ in our tests."], "values": {"mean_charges_e": {"C": 0.36, "H": 0.09, "O": -1.18, "N": -1.32, "Cl": -0.27}, "charges_of_unlike_sites_e": {"C1": 1.55, "C2": 0.5, "C3": 0.09, "C4": 0.51, "C5": 0.03, "C6": 0.01, "H1": 0.54, "H2": 0.03, "H3": 0.04, "H4": 0.06, "H5": 0.05, "H6": 0.05, "O1": -1.24, "O2": -1.12}, "mean_basin_volumes_Å3": {"C": 6.8, "H": 6.0, "O": 15.8, "N": 14.2, "Cl": 29.2}}, "structure": {"cell": {"a": 12.607, "b": 8.686, "c": 8.846, "beta": 106.62}, "sites": [["C", "4i", 0.1622, 0, 0.0403], ["C", "4i", 0.2093, 0, 0.3203], ["C", "4i", 0.2884, 0, 0.0892], ["C", "8j", 0.0412, 0.3629, 0.7526], ["C", "8j", 0.1673, 0.3575, 0.807], ["C", "8j", 0.2187, 0.3572, 0.6672], ["H", "4i", 0.0412, 0, 0.1544], ["H", "8j", 0.0091, 0.3498, 0.8547], ["H", "8j", 0.0098, 0.2678, 0.6712], ["H", "8j", 0.1536, 0.3611, 0.5551], ["H", "8j", 0.1916, 0.2529, 0.8762], ["H", "8j", 0.2314, 0.246, 0.3291], ["O", "4i", 0.1029, 0, 0.9025], ["O", "4i", 0.5, 0, 0.3316], ["N", "4i", 0.1254, 0, 0.168], ["Cl", "4i", 0.1383, 0, 0.4704], ["Cl", "4i", 0.333, 0, 0.914]], "relaxed_in": "r²SCAN+rVV10", "starting_structure": "a measured one from the Crystallography Open Database"}, "ground_state": {"method": "r²SCAN+rVV10", "program": "our DFT code", "energy_above_hull_meV_per_atom": 238, "magnetic_order": "none"}, "notes_on_the_results": {"notes": ["The remaining notes are on the crystal's structure and ground state.", "Its volume ends 8% smaller and its cell's c ends 7% shorter than in the measured structure from which it began. The calculation leaves out thermal and zero-point expansion."]}, "run_times": {"this_property": ["Our DFT code, r²SCAN+rVV10 single point with Bader charges (50 atoms, 84 k-points): 17 s on 16 vCPUs (AMD EPYC)."]}}